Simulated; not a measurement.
{"formula": "Cu2MgSnTe4", "space_group": "I-42m", "property": "phonon spectrum", "method": {"name": "harmonic phonons by finite displacements in r²SCAN+rVV10", "program": "The DFT code for the forces and phonopy 4.13 for the interpolation, with our own scripts for the force constants and sums", "known_error": "In our tests of r²SCAN on insulators without moments, the highest optical frequency at Γ, without any longitudinal shift, was typically 1.3% from the measured one (91 crystals) and the entropy at 298 K 1.2% (62), with nine in ten within about 6 and 4%, but one soft polar mode was 30% too low."}, "notes": ["The force constants are from frozen waves at 4 distinct wavevectors, on a superlattice that is at least 12 Å across.", "The LO–TO splitting is from Born charges and ε∞ found by perturbation theory with r²SCAN.", "The optical frequencies at Γ are without the shift of the longitudinal modes.", "The sums over the modes are given whether or not the crystal survives to each temperature, and leave out anharmonicity and thermal expansion.", "An instability between the calculated wavevectors could be missed, as could a weak one to a uniform strain.", "The Debye temperature is that of a Debye spectrum with the same mean frequency, and can lie far from the usual one, which rests on the sound waves.", "The dispersion's lines are in the reciprocal axes of the conventional cell, and run from Γ up to the wave that doubles the primitive cell. A point with * is interpolated, which is least sure for the lowest branches, and can make a real mode imaginary. At ζ = 0 the longitudinal modes have their shift for that direction.", "Wavevectors q are in the reciprocal axes of the conventional cell.", "The values leave out spin–orbit coupling.", "The remaining notes are on the crystal's structure and ground state.", "The ground state's two gaps alone don't show whether spin–orbit coupling has inverted the bands.", "r²SCAN+rVV10 puts Cu's and Ag's filled d levels too high, so such a compound's gap is typically 0.6 to 1.1 eV too narrow, and can close.", "With spin–orbit coupling a gap in r²SCAN+rVV10 is usually too narrow, unless the bands are inverted, so it needn't be nearer the real one than the gap without."], "values": {"has_imaginary_modes": false, "highest_frequency_cm-1": 281, "optical_frequencies_at_gamma_cm-1": [46, 46, 60, 71, 71, 73, 124, 131, 137, 139, 150, 150, 163, 168, 168, 178, 178, 188, 238, 238, 275], "highest_longitudinal_frequency_at_gamma_cm-1": 281, "frequencies_at_zone_boundary_cm-1": {"q = (1/2, 1/2, 0)": [33, 36, 39, 39, 40, 50, 63, 70, 109, 109, 122, 132, 151, 154, 155, 157, 169, 170, 178, 180, 191, 239, 242, 275], "q = (0, 0, 1)": [34, 34, 48, 49, 49, 52, 57, 57, 88, 89, 139, 141, 150, 153, 153, 159, 168, 168, 181, 181, 190, 242, 242, 279], "q = (1/2, 0, 1/2)": [39, 47, 52, 56, 57, 58, 70, 76, 87, 100, 116, 127, 142, 142, 164, 165, 169, 170, 181, 182, 186, 242, 246, 265]}, "dispersion_cm-1": {"(ζ, 0, 0)": {"ζ = 0": [0, 0, 0, 46, 46, 60, 71, 71, 73, 124, 131, 137, 139, 150, 151, 163, 168, 170, 178, 181, 188, 238, 249, 275], "ζ = 1/4*": [25, 31, 43, 52, 55, 58, 62, 69, 77, 120, 122, 133, 138, 147, 156, 167, 168, 170, 179, 182, 186, 240, 248, 270], "ζ = 1/2*": [43, 45, 48, 50, 61, 64, 67, 75, 86, 105, 110, 129, 140, 144, 164, 166, 169, 170, 181, 183, 185, 242, 247, 264], "ζ = 3/4*": [40, 46, 49, 49, 55, 56, 62, 63, 91, 94, 124, 134, 147, 147, 162, 162, 168, 169, 181, 183, 188, 242, 244, 272], "ζ = 1": [34, 34, 48, 49, 49, 52, 57, 57, 88, 89, 139, 141, 150, 153, 153, 159, 168, 168, 181, 181, 190, 242, 242, 279]}, "(ζ, ζ, 0)": {"ζ = 0": [0, 0, 0, 46, 46, 60, 71, 71, 73, 124, 131, 137, 139, 150, 151, 163, 168, 170, 178, 181, 188, 238, 249, 275], "ζ = 1/8*": [14, 20, 35, 47, 53, 58, 65, 70, 76, 122, 126, 135, 138, 151, 151, 165, 169, 170, 178, 181, 187, 239, 248, 273], "ζ = 1/4*": [25, 40, 49, 52, 53, 58, 62, 67, 78, 120, 120, 132, 140, 152, 153, 168, 168, 170, 179, 182, 186, 240, 246, 270], "ζ = 3/8*": [33, 43, 43, 46, 47, 51, 56, 72, 94, 117, 121, 131, 146, 153, 154, 163, 169, 170, 179, 179, 189, 242, 242, 273], "ζ = 1/2": [33, 36, 39, 39, 40, 50, 63, 70, 109, 109, 122, 132, 151, 154, 155, 157, 169, 170, 178, 180, 191, 239, 242, 275]}, "(0, 0, ζ)": {"ζ = 0": [0, 0, 0, 46, 46, 60, 71, 71, 74, 124, 131, 137, 139, 150, 150, 163, 168, 168, 178, 178, 191, 238, 238, 281], "ζ = 1/4*": [13, 13, 24, 46, 46, 59, 69, 69, 71, 124, 132, 133, 143, 150, 150, 163, 168, 168, 178, 178, 191, 239, 239, 280], "ζ = 1/2*": [24, 24, 47, 47, 47, 54, 63, 64, 64, 118, 134, 136, 147, 152, 152, 162, 168, 168, 179, 179, 190, 240, 240, 280], "ζ = 3/4*": [32, 32, 48, 48, 50, 55, 60, 60, 70, 105, 138, 139, 149, 152, 152, 160, 168, 168, 180, 180, 190, 241, 241, 279], "ζ = 1": [34, 34, 48, 49, 49, 52, 57, 57, 88, 89, 139, 141, 150, 153, 153, 159, 168, 168, 181, 181, 190, 242, 242, 279]}}, "density_of_states": {"bin_width_cm-1": 20, "percent_of_modes": [0, 6, 19, 9, 2, 7, 6, 11, 17, 9, 0, 1, 8, 4]}, "mean_frequency_cm-1": 130, "mean_frequency_by_element_cm-1": {"Cu": 122, "Mg": 228, "Sn": 129, "Te": 110}, "debye_temperature_of_the_mean_frequency_K": 249, "widest_gap_cm-1": 48, "branch_groups": [{"branches": 18, "range_cm-1": [0, 171], "kinetic_energy_percent": {"Te": 57, "Cu": 33}}, {"branches": 3, "range_cm-1": [178, 191], "kinetic_energy_percent": {"Sn": 54, "Te": 45}}, {"branches": 2, "range_cm-1": [239, 249], "kinetic_energy_percent": {"Mg": 86, "Te": 13}}, {"branches": 1, "range_cm-1": [264, 281], "kinetic_energy_percent": {"Mg": 87, "Te": 12}}], "zero_point_energy_meV_per_atom": 24.2, "vibrational_free_energy_meV_per_atom": {"50 K": 23, "100 K": 16, "200 K": -10, "298 K": -48, "600 K": -207, "1000 K": -478}, "vibrational_entropy_J_per_K_mol_atoms": {"50 K": 7.4, "100 K": 17.5, "200 K": 32.0, "298 K": 41.4, "600 K": 58.5, "1000 K": 71.1}, "isochoric_heat_capacity_J_per_K_mol_atoms": {"50 K": 10.8, "100 K": 18.3, "200 K": 22.8, "298 K": 23.9, "600 K": 24.7, "1000 K": 24.9}, "isochoric_specific_heat_at_298_K_J_per_g_K": 0.245, "mean_on_site_force_constant_N_per_m": {"Cu": 65, "Mg": 80, "Sn": 144, "Te": 115}, "rms_displacement_along_one_axis_at_298_K_Å": {"Cu": 0.142, "Mg": 0.133, "Sn": 0.113, "Te": 0.116}, "rms_displacement_along_one_axis_at_0_K_Å": {"Cu": 0.054, "Mg": 0.063, "Sn": 0.04, "Te": 0.041}, "rms_displacement_by_axis_at_298_K_Å": {"Cu": {"c": 0.145, "perpendicular to c": 0.14}, "Mg": {"c": 0.134, "perpendicular to c": 0.133}, "Sn": {"c": 0.105, "perpendicular to c": 0.117}, "Te": {"c": 0.112, "perpendicular to c": 0.118}}}, "structure": {"cell": {"a": 6.197, "c": 12.299}, "sites": [["Cu", "4d", 0, 0.5, 0.25], ["Mg", "2a", 0, 0, 0], ["Sn", "2b", 0, 0, 0.5], ["Te", "8i", 0.2497, 0.2497, 0.1405]], "relaxed_in": "r²SCAN+rVV10", "starting_structure": "a calculated one from the Open Quantum Materials Database"}, "ground_state": {"method": "r²SCAN+rVV10", "program": "dft", "energy_above_hull_meV_per_atom": 28, "magnetic_order": "none"}, "notes_on_the_results": {"notes": ["The zone's boundary is listed only where a wave doubles the cell. The softest mode there has 62% of its kinetic energy on Te and 38% on Cu, and moves the atoms mostly perpendicular to c. Cu moves furthest."]}, "run_times": {"this_property": ["r²SCAN+rVV10 single point (8 atoms, 256 k-points): 24 s on 4 vCPUs (AMD EPYC).", "r²SCAN+rVV10 single point, 34 runs: from 14 s (8 atoms, 256 k-points) to 1.8 min (16 atoms, 128 k-points) on 16 vCPUs, summing to 21 min.", "r²SCAN DFPT permittivity and Born charges with their ground state (8 atoms, 144 k-points, 10×10×10 k-mesh for the density and further k-points of its own for the field's response): 90 s on 16 vCPUs (AMD EPYC).", "phonopy, phonon spectrum and thermal properties from given force constants (8 atoms): 2 s on 4 vCPUs (AMD EPYC).", "phonopy, phonon density of states from given force constants (8 atoms): 2 s on 4 vCPUs (AMD EPYC).", "phonopy, phonon dispersion from given force constants (8 atoms): 2 s on 4 vCPUs (AMD EPYC).", "Together these used 5.9 vCPU-hours."]}}